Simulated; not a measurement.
{"formula": "ZnSeF", "space_group": "C2", "property": "band gap", "method": {"name": "HSE06, without phonons or spin–orbit coupling, but for the values that name the coupling", "program": "dft", "known_error": "In our tests on 150 semiconductors to which it gave 1 to 4 eV, HSE06 missed the measured gap by 0.3 eV on average, and was up to about 1 eV too narrow in ionic ones."}, "notes": ["HSE06's band edges were sought on its k-mesh, at points where the ground state's bands lie at or near their edges, and where its own levels pointed to a narrower gap. So a place that symmetry doesn't fix is usually taken from those bands, and is only rough.", "Coordinates of k are in the reciprocal axes of the conventional cell."], "structure": {"cell": {"a": 8.45, "b": 6.36, "c": 5.956, "beta": 127.99}, "sites": [["Zn", "4c", 0.1335, 0, 0.3747], ["Se", "4c", 0.0276, 0.6367, 0.3248], ["F", "2a", 0, 0.1161, 0], ["F", "2b", 0, 0.1477, 0.5]], "relaxed_in": "r²SCAN", "starting_structure": "a calculated one from the Alexandria database"}, "values": {"band_gap_eV": 2.51, "gap_type": "indirect", "valence_top_at": "zone-boundary point k = (0.5, 0.5, 0)", "conduction_bottom_at": "near k = (0.47, 0, −0.47)", "least_direct_gap_eV": 2.76, "least_direct_gap_at": "near k = (0.62, 0.03, −0.49)", "band_gap_with_spin_orbit_eV": 2.47}, "ground_state": {"method": "r²SCAN", "program": "dft", "energy_above_hull_meV_per_atom": 117, "band_gap_eV": 1.79, "magnetic_order": "none"}, "notes_on_the_results": {"notes": ["The gap with spin–orbit coupling is HSE06's, less the 0.04 eV that the coupling takes from the gap in r²SCAN on this structure."]}, "run_times": {"this_property": ["HSE06 single point with band energies (6 atoms, 80 k-points, bands at 5 k-points): 18 s on 16 vCPUs (AMD EPYC).", "r²SCAN+SOC single point with band energies (6 atoms, 72 k-points, with a search for the band edges over many further k-points): 24 s on 16 vCPUs (AMD EPYC).", "Together these used 11 vCPU-minutes.", "Of these, the runs added for a study of the band edges with spin–orbit coupling (methods run: r²SCAN+SOC) used 6.4 vCPU-minutes.", "A calculation may also rest on runs that weren't added for it."]}}